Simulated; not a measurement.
{"formula": "ScZr2", "space_group": "Cmcm", "property": "electric field gradients and quadrupole couplings", "method": {"name": "r²SCAN", "program": "dft", "known_error": "In our tests on 74 crystals, 83 quadrupole couplings of various elements lay typically 10% from the measured ones, and within 25% four times in five, though small ones can be far off."}, "notes": ["The gradients are for atoms at rest. Vzz is the tensor's principal value of largest size. A coupling is the size of eQVzz/h, for the isotope's tabulated quadrupole moment Q (Stone, IAEA, INDC(NDS)-0833, 2021). A site's number counts its element's sites in the structure's order."], "caution": "Some of these results are doubtful; see the notes after them.", "values": {"sites": {"Sc": {"Vzz_1e21_V_per_m2": -1.48, "asymmetry": 0.97, "isotope": "45Sc", "quadrupole_coupling_size_MHz": 7.85, "highest_NQR_line_MHz": 1.51}, "Zr1": {"Vzz_1e21_V_per_m2": 6.12, "asymmetry": 0.38, "isotope": "91Zr", "quadrupole_coupling_size_MHz": 26.1, "highest_NQR_line_MHz": 7.61}, "Zr2": {"Vzz_1e21_V_per_m2": 5.32, "asymmetry": 0.73, "isotope": "91Zr", "quadrupole_coupling_size_MHz": 22.6, "highest_NQR_line_MHz": 6.26}}}, "structure": {"cell": {"a": 3.271, "b": 16.955, "c": 5.127}, "sites": [["Sc", "4c", 0, 0.1116, 0.25], ["Zr", "4c", 0, 0.4439, 0.25], ["Zr", "4c", 0, 0.7785, 0.25]], "relaxed_in": "r²SCAN", "starting_structure": "a calculated one from the Open Quantum Materials Database"}, "ground_state": {"method": "r²SCAN", "program": "dft", "energy_above_hull_meV_per_atom": 17, "magnetic_order": "none"}, "notes_on_the_results": {"notes": ["At Zr1 and Zr2, a coarser mesh of k-points may change the gradient by up to a quarter, or by 0.04 × 10²¹ V/m² where it is small.", "Where the asymmetry is near 1, Vzz's sign and axis say little.", "The remaining notes are on the crystal's structure and ground state.", "Another structure of this formula, one from OQMD in space group Cmcm too but with its atoms arranged differently, lies 9 meV per atom below the crystal."]}, "run_times": {"this_property": ["r²SCAN single point with electric field gradients (6 atoms, 2,880 k-points): 9 s on 16 vCPUs (AMD EPYC).", "r²SCAN single point with electric field gradients (6 atoms, 1,280 k-points): 48 s on 4 vCPUs (Intel Xeon).", "Together these used 5.6 vCPU-minutes."]}}